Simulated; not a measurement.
{"material": "A stack of α-In₂Se₃-type In₂S₃ (fourfold side down), α-In₂Se₃-type In₂S₃ (fourfold side up) and α-In₂Se₃-type In₂S₃ (fourfold side down), from the bottom, stacked as AbBcA BcAaB AbBcA", "series": ["3 layers of α-In₂Se₃-type In₂S₃: the stacking changes"], "method": "Plane-wave PAW DFT in VASP, with static nuclei and a dipole correction, for a free-standing stack. It's relaxed in r²SCAN+rVV10 at 380 eV and 12×12 k-points, and again in each of rev-vdW-DF2, optB86b-vdW and LDA, on that method's own lattice. The lattice is the lone layer's. HSE06-D3(BJ) gives single points on the r²SCAN+rVV10 structures, at 350 eV and 6×6 k-points. Levels are generalised Kohn–Sham ones, on the mesh and the lines of symmetry, or for HSE06 on its mesh and at the main method's edges and valleys. Spin–orbit coupling is left out unless it's named, and starts with spin were tried in r²SCAN+rVV10. Each layer's type of structure is assumed, and it may never have been made in that form. The stacking is chosen, and keeps its threefold symmetry. It needn't be the lowest. The FFT grids are set by hand, so that compared runs share them, and VASP warns wherever one is under its accurate size.", "definitions": "A stacking's letters are its planes' sites from the bottom, with capitals for the anions and a space between layers. Two layers are parallel if the sites run the same way from the first plane of each to its second. The binding energy is against the layers alone on the same lattice, per area of one interface, and a spacing is between the facing planes of atoms. The potential's step is the electrostatic potential in the vacuum above less that below, and so is positive where the dipole points up. An electron's vacuum level is that much higher below than above. The polarisation is the dipole per area, which is ε₀ times the step. The moved electrons are those that cross the middle of a gap as the layers are put together.", "known_errors": ["Against measurements, r²SCAN+rVV10's mean absolute error, as a share of their mean, is 16% for the steps of BN's and four dichalcogenides' parallel stacks of 2 to 6 layers (chiefly Wang et al., arXiv:2108.07659, and Cao et al., arXiv:2407.20303; 14 values, mostly too low; 18% in changes between like cases, with 13 of 16 the right way; mark met); 0.3% for hexagonal layers' lattice constants, against their bulk crystals' (11 values, mostly too high; 2.2% in changes between like cases, with 53 of 53 the right way; mark met); 1.6% for the distances between layers' middles, against their bulk crystals' (13 values, mostly too high; 3.4% in changes between like cases, with 67 of 67 the right way; mark met). The marks are our own, and were set beforehand.", "r²SCAN+rVV10's steps are 10% off measured ones in bilayers and 20% in thicker stacks, for BN and dichalcogenides. It puts MoS₂'s above those of WS₂, MoSe₂ and WSe₂, where the one study of all four puts it lowest.", "The LDA has no long-range dispersion. Its binding energies in an early sample of bilayers differ from r²SCAN+rVV10's by 34% (144 cases, mostly below, and 50% at worst).", "Band edges and gaps weren't checked against measurements. These methods' gaps, HSE06's included, are usually under a free layer's quasiparticle gap."], "layers": [{"layer": "α-In₂Se₃-type In₂S₃ (fourfold side down)", "structure": "of α-In₂Se₃'s type", "r²SCAN+rVV10": {"own_lattice_constant_A": 3.868, "strain_percent": 0.0, "size_of_its_own_step_V": 1.64}}, {"layer": "α-In₂Se₃-type In₂S₃ (fourfold side up)", "structure": "of α-In₂Se₃'s type", "r²SCAN+rVV10": {"own_lattice_constant_A": 3.868, "strain_percent": 0.0, "size_of_its_own_step_V": 1.64}}], "each_layer_against_the_one_below": ["parallel", "parallel"], "lattice_constant_A": {"r²SCAN+rVV10": 3.868, "rev-vdW-DF2": 3.891, "optB86b-vdW": 3.882, "LDA": 3.824}, "binding_energy_meV_per_A2": {"r²SCAN+rVV10": 15.86, "LDA": 9.79}, "spacings_from_the_bottom_A": {"r²SCAN+rVV10": [2.957, 3.051], "rev-vdW-DF2": [2.832, 3.005], "optB86b-vdW": [2.846, 3.004], "LDA": [2.695, 2.882]}, "potential's_step_mV": {"r²SCAN+rVV10": -1640.6, "rev-vdW-DF2": -1437.3, "optB86b-vdW": -1449.9, "LDA": -1535.9, "HSE06-D3(BJ)": -1692.4}, "methods_agree_on_its_sign": "yes", "polarisation_pC_per_m": {"r²SCAN+rVV10": -14.526, "rev-vdW-DF2": -12.726, "optB86b-vdW": -12.838, "LDA": -13.599, "HSE06-D3(BJ)": -14.985}, "rise_of_the_mean_potential_at_the_atoms_from_each_layer_to_the_next_mV": {"r²SCAN+rVV10": [7.8, -12.2], "rev-vdW-DF2": [6.0, -17.4], "rev-vdW-DF2 with spin–orbit coupling": [6.0, -17.2], "optB86b-vdW": [5.4, -16.4], "LDA": [5.0, -22.2], "HSE06": [8.8, -8.5]}, "electrons_moved_up_across_each_gap_1e12_per_cm2": {"r²SCAN+rVV10": [0.0, 0.05]}, "gap_eV": {"r²SCAN+rVV10": 1.276, "rev-vdW-DF2": 0.73, "rev-vdW-DF2 with spin–orbit coupling": 0.73, "optB86b-vdW": 0.787, "LDA": 0.696, "HSE06": 1.762}, "valence_and_conduction_edges_against_the_vacuum_above_eV": {"r²SCAN+rVV10": [-7.297, -6.022], "rev-vdW-DF2": [-7.043, -6.314], "rev-vdW-DF2 with spin–orbit coupling": [-7.042, -6.311], "optB86b-vdW": [-7.028, -6.241], "LDA": [-6.97, -6.274], "HSE06": [-7.659, -5.896]}, "their_places": {"r²SCAN+rVV10": ["0.39 of the way from Γ to K, with 50%, 50% and 0% on the layers from the bottom", "Γ, with 11%, 46% and 43% on the layers from the bottom"], "rev-vdW-DF2 with spin–orbit coupling": ["0.41 of the way from Γ to K, with 50%, 50% and 0% on the layers from the bottom", "Γ, with 17%, 44% and 39% on the layers from the bottom"], "HSE06": ["0.39 of the way from Γ to K, with 50%, 50% and 0% on the layers from the bottom", "Γ, with 10%, 47% and 44% on the layers from the bottom"]}, "r²SCAN+rVV10_structure": {"cell_A": [[3.3495, -1.9338, 0.0], [3.3495, 1.9338, 0.0], [0.0, 0.0, 40.0]], "fractional_positions": {"S": "0.0000 0.0000 0.1869; 0.3333 0.3333 0.2751; 0.0000 0.0000 0.3459; 0.3333 0.3333 0.4198; 0.0000 0.0000 0.4905; 0.3333 0.3333 0.5787; 0.0000 0.0000 0.6549; 0.3333 0.3333 0.7431; 0.0000 0.0000 0.8139", "In": "0.3333 0.3333 0.2155; 0.6667 0.6667 0.3158; 0.6667 0.6667 0.4498; 0.0000 0.0000 0.5501; 0.3333 0.3333 0.6835; 0.6667 0.6667 0.7838"}}, "run_times": ["r²SCAN+rVV10 relaxation in VASP, 3 runs (5 atoms): 181 to 215 s each on 8 vCPUs (AMD EPYC).", "r²SCAN+rVV10 relaxation in VASP (15 atoms): 1,392 s on 16 vCPUs (AMD EPYC).", "r²SCAN+rVV10 single point and bands in VASP (15 atoms): 540 s on 32 vCPUs (AMD EPYC).", "rev-vdW-DF2 relaxation in VASP, 3 runs (5 to 15 atoms): 152 to 1,468 s each on 8 vCPUs (AMD EPYC).", "rev-vdW-DF2 single point and bands in VASP (15 atoms): 575 s on 16 vCPUs (AMD EPYC).", "rev-vdW-DF2 single point and bands with spin–orbit coupling in VASP (15 atoms): 2,113 s on 32 vCPUs (AMD EPYC).", "optB86b-vdW relaxation in VASP, 3 runs (5 to 15 atoms): 141 to 1,444 s each on 8 vCPUs (AMD EPYC, Intel Xeon).", "optB86b-vdW single point and bands in VASP (15 atoms): 362 s on 16 vCPUs (AMD EPYC).", "LDA relaxation in VASP, 3 runs (5 to 15 atoms): 60 to 1,044 s each on 8 vCPUs (AMD EPYC, Intel Xeon).", "LDA single point and bands in VASP (15 atoms): 634 s on 16 vCPUs (AMD EPYC).", "r²SCAN+rVV10 single points with spin in VASP (15 atoms): 1,570 s on 16 vCPUs (AMD EPYC).", "r²SCAN+rVV10 single points of the layers, together and alone, in VASP (15 atoms): 1,054 s on 16 vCPUs (AMD EPYC).", "HSE06-D3(BJ) single point in VASP (15 atoms): 3,699 s on 32 vCPUs (AMD EPYC)."]}